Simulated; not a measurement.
{"formula": "Mo3Pd2N", "space_group": "P4_132", "property": "phonon spectrum", "method": {"name": "harmonic phonons by finite displacements in r²SCAN", "program": "The DFT code for the forces and phonopy 4.13 for the interpolation, with our own scripts for the force constants and sums", "known_error": "In our tests on crystals that r²SCAN makes metals without moments, the entropy at 298 K was typically 2% from the measured one and at worst 13% too low (13 crystals), the highest optical frequency at Γ, without any longitudinal shift, typically 4% and at worst 14% (14), and the zone's boundary wasn't tested."}, "notes": ["The force constants are from frozen waves at 4 distinct wavevectors, on a superlattice that is at least 13 Å across.", "The electrons are smeared by 0.15 eV, which weakens any anomaly that comes from the Fermi surface.", "The sums over the modes are given whether or not the crystal survives to each temperature, and leave out anharmonicity, thermal expansion and the electrons' part.", "The k-points can move a metal's low modes far: in our tests a denser mesh raised one by half in one metal, and made a large imaginary one real in another.", "An instability that the Fermi surface causes between the calculated wavevectors could be missed, as could a weak one to a uniform strain.", "The Debye temperature is that of a Debye spectrum with the same mean frequency, and can lie far from the usual one, which rests on the sound waves.", "The dispersion's lines are in the reciprocal axes of the conventional cell, and run from Γ up to the wave that doubles the primitive cell. A point with * is interpolated, which is least sure for the lowest branches, and can make a real mode imaginary."], "values": {"has_imaginary_modes": false, "highest_frequency_cm-1": 548, "optical_frequencies_at_gamma_cm-1": [88, 101, 101, 108, 108, 108, 113, 129, 136, 136, 136, 145, 145, 145, 156, 156, 156, 156, 156, 167, 167, 175, 175, 175, 177, 177, 177, 180, 182, 182, 182, 191, 191, 193, 193, 193, 202, 202, 202, 202, 202, 202, 215, 215, 215, 222, 227, 227, 227, 242, 242, 242, 262, 262, 262, 262, 262, 483, 483, 483, 507, 508, 508, 520, 520, 520, 540, 540, 540], "frequencies_at_zone_boundary_cm-1": {"X": [76, 76, 78, 78, 102, 102, 109, 109, 125, 125, 132, 132, 137, 137, 145, 145, 149, 149, 154, 154, 158, 158, 165, 165, 168, 168, 173, 173, 174, 174, 174, 174, 184, 184, 185, 185, 187, 187, 196, 196, 197, 197, 204, 204, 211, 211, 215, 215, 221, 221, 227, 227, 235, 235, 251, 251, 260, 260, 262, 262, 485, 485, 487, 487, 505, 505, 524, 524, 537, 537, 548, 548], "M": [93, 93, 97, 97, 99, 99, 101, 101, 118, 118, 132, 132, 136, 136, 137, 137, 152, 152, 156, 156, 159, 159, 160, 160, 171, 171, 173, 173, 173, 173, 182, 182, 183, 183, 187, 187, 193, 193, 196, 196, 198, 198, 200, 200, 204, 204, 210, 210, 220, 220, 223, 223, 233, 233, 251, 251, 258, 258, 261, 261, 484, 484, 484, 484, 513, 513, 521, 521, 540, 540, 542, 542], "R": [100, 100, 100, 100, 105, 105, 105, 105, 122, 122, 122, 122, 133, 133, 133, 133, 144, 144, 144, 144, 156, 156, 156, 156, 173, 173, 173, 173, 188, 188, 188, 188, 189, 189, 189, 189, 193, 193, 193, 193, 199, 199, 199, 199, 204, 204, 204, 204, 226, 226, 226, 226, 243, 243, 243, 243, 260, 260, 260, 260, 497, 497, 497, 497, 502, 502, 502, 502, 534, 534, 534, 534]}, "dispersion_cm-1": {"(ζ, 0, 0)": {"ζ = 0": [0, 0, 0, 88, 101, 101, 108, 108, 108, 113, 129, 136, 136, 136, 145, 145, 145, 156, 156, 156, 156, 156, 167, 167, 175, 175, 175, 177, 177, 177, 180, 182, 182, 182, 191, 191, 193, 193, 193, 202, 202, 202, 202, 202, 202, 215, 215, 215, 222, 227, 227, 227, 242, 242, 242, 262, 262, 262, 263, 263, 483, 483, 483, 507, 508, 508, 520, 520, 520, 540, 540, 540], "ζ = 1/4*": [42, 43, 76, 94, 100, 100, 104, 105, 112, 112, 128, 134, 136, 140, 141, 144, 149, 155, 156, 158, 159, 162, 162, 165, 167, 169, 171, 173, 177, 178, 179, 181, 185, 188, 188, 189, 189, 190, 193, 195, 199, 201, 203, 206, 206, 213, 214, 219, 220, 223, 228, 228, 236, 239, 243, 259, 260, 262, 262, 263, 481, 485, 486, 497, 505, 511, 513, 527, 529, 539, 544, 545], "ζ = 1/2": [76, 76, 78, 78, 102, 102, 109, 109, 125, 125, 132, 132, 137, 137, 145, 145, 149, 149, 154, 154, 158, 158, 165, 165, 168, 168, 173, 173, 174, 174, 174, 174, 184, 184, 185, 185, 187, 187, 196, 196, 197, 197, 204, 204, 211, 211, 215, 215, 221, 221, 227, 227, 235, 235, 251, 251, 260, 260, 262, 262, 485, 485, 487, 487, 505, 505, 524, 524, 537, 537, 548, 548]}, "(ζ, ζ, 0)": {"ζ = 0": [0, 0, 0, 88, 101, 101, 108, 108, 108, 113, 129, 136, 136, 136, 145, 145, 145, 156, 156, 156, 156, 156, 167, 167, 175, 175, 175, 177, 177, 177, 180, 182, 182, 182, 191, 191, 193, 193, 193, 202, 202, 202, 202, 202, 202, 215, 215, 215, 222, 227, 227, 227, 242, 242, 242, 262, 262, 262, 263, 263, 483, 483, 483, 507, 508, 508, 520, 520, 520, 540, 540, 540], "ζ = 1/4*": [56, 58, 95, 99, 99, 102, 105, 105, 112, 115, 125, 137, 137, 138, 140, 145, 148, 153, 157, 157, 160, 161, 164, 166, 166, 166, 170, 171, 175, 178, 180, 182, 183, 184, 187, 188, 191, 192, 194, 194, 198, 201, 202, 205, 205, 212, 213, 216, 222, 224, 224, 229, 233, 236, 245, 257, 259, 261, 262, 262, 479, 484, 490, 496, 499, 510, 518, 528, 531, 540, 543, 547], "ζ = 1/2": [93, 93, 97, 97, 99, 99, 101, 101, 118, 118, 132, 132, 136, 136, 137, 137, 152, 152, 156, 156, 159, 159, 160, 160, 171, 171, 173, 173, 173, 173, 182, 182, 183, 183, 187, 187, 193, 193, 196, 196, 198, 198, 200, 200, 204, 204, 210, 210, 220, 220, 223, 223, 233, 233, 251, 251, 258, 258, 261, 261, 484, 484, 484, 484, 513, 513, 521, 521, 540, 540, 542, 542]}, "(ζ, ζ, ζ)": {"ζ = 0": [0, 0, 0, 88, 101, 101, 108, 108, 108, 113, 129, 136, 136, 136, 145, 145, 145, 156, 156, 156, 156, 156, 167, 167, 175, 175, 175, 177, 177, 177, 180, 182, 182, 182, 191, 191, 193, 193, 193, 202, 202, 202, 202, 202, 202, 215, 215, 215, 222, 227, 227, 227, 242, 242, 242, 262, 262, 262, 263, 263, 483, 483, 483, 507, 508, 508, 520, 520, 520, 540, 540, 540], "ζ = 1/4*": [68, 68, 93, 100, 101, 104, 107, 108, 113, 122, 123, 135, 138, 138, 140, 140, 147, 150, 152, 157, 161, 161, 161, 163, 165, 166, 172, 172, 176, 179, 180, 181, 185, 185, 187, 190, 190, 190, 190, 195, 199, 199, 202, 204, 205, 211, 212, 213, 222, 223, 228, 229, 233, 233, 246, 255, 259, 260, 261, 262, 478, 486, 493, 494, 504, 504, 516, 527, 533, 540, 542, 545], "ζ = 1/2": [100, 100, 100, 100, 105, 105, 105, 105, 122, 122, 122, 122, 133, 133, 133, 133, 144, 144, 144, 144, 156, 156, 156, 156, 173, 173, 173, 173, 188, 188, 188, 188, 189, 189, 189, 189, 193, 193, 193, 193, 199, 199, 199, 199, 204, 204, 204, 204, 226, 226, 226, 226, 243, 243, 243, 243, 260, 260, 260, 260, 497, 497, 497, 497, 502, 502, 502, 502, 534, 534, 534, 534]}}, "density_of_states": {"bin_width_cm-1": 40, "percent_of_modes": [0, 2, 12, 17, 28, 17, 8, 0, 0, 0, 0, 1, 9, 7]}, "mean_frequency_cm-1": 232, "mean_frequency_by_element_cm-1": {"Mo": 181, "Pd": 176, "N": 494}, "debye_temperature_of_the_mean_frequency_K": 444, "widest_gap_cm-1": 215, "branch_groups": [{"branches": 60, "range_cm-1": [0, 263], "kinetic_energy_percent": {"Mo": 59, "Pd": 40}}, {"branches": 12, "range_cm-1": [478, 548], "kinetic_energy_percent": {"N": 95}}], "zero_point_energy_meV_per_atom": 43.1, "vibrational_free_energy_meV_per_atom": {"50 K": 43, "100 K": 41, "200 K": 27, "298 K": 3, "600 K": -110, "1000 K": -318}, "vibrational_entropy_J_per_K_mol_atoms": {"50 K": 1.6, "100 K": 7.5, "200 K": 18.8, "298 K": 27.2, "600 K": 43.5, "1000 K": 56.0}, "isochoric_heat_capacity_J_per_K_mol_atoms": {"50 K": 4.5, "100 K": 12.7, "200 K": 19.6, "298 K": 22.1, "600 K": 24.1, "1000 K": 24.6}, "isochoric_specific_heat_at_298_K_J_per_g_K": 0.257, "mean_on_site_force_constant_N_per_m": {"Mo": 203, "Pd": 219, "N": 208}, "rms_displacement_along_one_axis_at_298_K_Å": {"Mo": 0.057, "Pd": 0.061, "N": 0.066}, "rms_displacement_along_one_axis_at_0_K_Å": {"Mo": 0.033, "Pd": 0.032, "N": 0.052}}, "structure": {"cell": {"a": 6.823}, "sites": [["Mo", "12d", 0.125, 0.2019, 0.4519], ["Pd", "8c", 0.0601, 0.0601, 0.0601], ["N", "4a", 0.375, 0.375, 0.375]], "relaxed_in": "r²SCAN", "starting_structure": "a measured one from the Crystallography Open Database"}, "ground_state": {"method": "r²SCAN", "program": "dft", "energy_above_hull_meV_per_atom": 0, "magnetic_order": "none"}, "notes_on_the_results": {"notes": ["The zone's boundary is listed only where a wave doubles the cell. The softest mode there has 55% of its kinetic energy on Pd and 44% on Mo, and moves the atoms mostly across the wavevector. Pd moves furthest."]}, "run_times": {"this_property": ["r²SCAN single point, 31 runs: from 24 s (24 atoms, 432 k-points) to 9.8 min (48 atoms, 216 k-points) on 16 vCPUs, summing to 2.0 h.", "phonopy, phonon spectrum and thermal properties from given force constants (24 atoms): 1 s on 4 vCPUs (AMD EPYC).", "phonopy, phonon density of states from given force constants (24 atoms): 1 s on 4 vCPUs (AMD EPYC).", "phonopy, phonon dispersion from given force constants (24 atoms): 1 s on 4 vCPUs (AMD EPYC).", "Together these used 33 vCPU-hours."]}}